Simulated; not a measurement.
{"formula": "Zn9Ga2Al", "space_group": "P4/mmm", "property": "Bader charges", "method": {"name": "r²SCAN, with Bader's analysis of the density", "program": "our DFT code", "known_error": "In our tests on over 100 crystals, our DFT code's and VASP's mean charges of an element differed by 0.01 e in the median, and by about 0.3 e at most, in perchlorates, where our DFT code's match a calculation with all the electrons."}, "notes": ["Sites are numbered by element in the order of the structure's list, and are given only where an element's atoms differ by 0.05 e or more.", "A Bader charge is not an oxidation state: in a salt it's usually smaller, and in an alloy it also counts how the atoms share the space.", "Our own script averages the atoms' charges, and gives any maximum of the density on a bond between two like atoms of a non-metal or metalloid to those atoms.", "Electrons between the atoms, as in an electride, count as an atom's unless the density has a maximum there."], "structure": {"cell": {"a": 3.911, "c": 11.758}, "sites": [["Zn", "1a", 0, 0, 0], ["Zn", "2e", 0, 0.5, 0.5], ["Zn", "2g", 0, 0, 0.3327], ["Zn", "4i", 0, 0.5, 0.1649], ["Ga", "2h", 0.5, 0.5, 0.3327], ["Al", "1c", 0.5, 0.5, 0]], "relaxed_in": "r²SCAN", "starting_structure": "a calculated one from the Alexandria database"}, "values": {"mean_charges_e": {"Zn": -0.05, "Ga": -0.12, "Al": 0.73}, "charges_of_unlike_sites_e": {"Zn1": -0.22, "Zn2": 0.04, "Zn3": 0.04, "Zn4": -0.1}, "mean_basin_volumes_Å3": {"Zn": 14.9, "Ga": 16.6, "Al": 12.7}}, "ground_state": {"method": "r²SCAN", "program": "our DFT code", "energy_above_hull_meV_per_atom": 56, "magnetic_order": "none"}, "run_times": {"this_property": ["Our DFT code, r²SCAN single point with Bader charges (12 atoms, 486 k-points): 31 s on 4 vCPUs (AMD EPYC)."]}}